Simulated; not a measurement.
{"formula": "PdAu6In2", "space_group": "C2/m", "property": "Mössbauer parameters", "of": {"nucleus": "197Au"}, "method": {"name": "r²SCAN", "program": "dft", "known_error": "Those of linear gold(I) were 11 to 38% too small, and those of square-planar gold(III) up to 1.9 mm/s off, most of all where the measured one is near zero."}, "notes": ["Spin–orbit coupling is left out, which can move the gradients at and beside Au and In. In our tests it moved some heavy elements' by next to nothing, and Bi's in Bi₂Se₃ by over half.", "Where the asymmetry is near 1, the signs and Vzz's axis say little."], "caution": "Some of these results are doubtful; see the notes after them.", "structure": {"cell": {"a": 12.855, "b": 4.035, "c": 6.559, "beta": 108.39}, "sites": [["Pd", "2a", 0, 0, 0], ["Au", "4i", 0.1055, 0, 0.6656], ["Au", "4i", 0.2216, 0, 0.3342], ["Au", "4i", 0.3305, 0, 0.0006], ["In", "4i", 0.4423, 0, 0.6866]], "relaxed_in": "r²SCAN", "starting_structure": "a calculated one from the Alexandria database"}, "values": {"sites": {"Au1": {"isomer_shift_mm_per_s": null, "quadrupole_splitting_mm_per_s": 0.82, "Vzz_1e21_V_per_m2": 7.68, "asymmetry": 0.23, "Vzz_axis": "along b"}, "Au2": {"isomer_shift_mm_per_s": null, "quadrupole_splitting_mm_per_s": -0.67, "Vzz_1e21_V_per_m2": -6.13, "asymmetry": 0.45, "Vzz_axis": "at 45° to its shortest bond (to Au)"}, "Au3": {"isomer_shift_mm_per_s": null, "quadrupole_splitting_mm_per_s": -0.53, "Vzz_1e21_V_per_m2": -4.57, "asymmetry": 0.81, "Vzz_axis": "along b"}}}, "ground_state": {"method": "r²SCAN", "program": "dft", "energy_above_hull_meV_per_atom": 15, "magnetic_order": "none"}, "notes_on_the_results": {"notes": ["The parameters are for atoms at rest. Velocities are for the γ ray of 77.3 keV. The splitting has the sign of eQVzz, for the ground level's tabulated quadrupole moment Q of +547 mb (Stone, IAEA, INDC(NDS)-0833, 2021). A site's number counts its element's sites in the structure's order.", "At Au1 the isomer shift comes out as +0.38 mm/s.", "At Au2 the isomer shift comes out as +0.16 mm/s.", "At Au2, a coarser mesh of k-points changes the quadrupole splitting by 0.03 mm/s.", "At Au3 the isomer shift comes out as −0.29 mm/s.", "By Löwdin's projections in the DFT code, Au1's d orbitals hold 9.71 electrons, and dxy + dx²−y² − (dxz + dyz)/2 − dz² is +0.02, with z along the axis of Vzz; Au2's d orbitals hold 9.73 electrons, and dxy + dx²−y² − (dxz + dyz)/2 − dz² is −0.01, with z along the axis of Vzz; Au3's d orbitals hold 9.74 electrons, and dxy + dx²−y² − (dxz + dyz)/2 − dz² is −0.01, with z along the axis of Vzz. These counts move charge from anions to cations, so they compare only between sites with like neighbours, and to about 0.03 electron. A positive imbalance makes Vzz more positive, but uneven p orbitals, which aren't counted, often outweigh it.", "The isomer shift is against a source in Pt, from the density at the nucleus by a straight line that is fitted to the measured shifts of 12 sites. It misses those by nearly a fifth of their range, so the shift isn't given as a value.", "The remaining notes are on the crystal's structure and ground state.", "Another structure of this formula, one from Alexandria in space group C2/m too but with its atoms arranged differently, lies 11 meV per atom below the crystal."]}, "run_times": {"this_property": ["r²SCAN single point with electric field gradients (9 atoms, 2,640 k-points): 90 s on 16 vCPUs (Intel Xeon).", "r²SCAN single point with electric field gradients on a coarser k-mesh as a check (9 atoms, 1,250 k-points): 2.6 min on 4 vCPUs (Intel Xeon).", "r²SCAN single point (9 atoms, 560 k-points): 11 s on 16 vCPUs (AMD EPYC).", "Together these used 38 vCPU-minutes."]}}